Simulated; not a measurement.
{"formula": "Sr3RuN3", "space_group": "Cmcm", "property": "effective masses", "method": {"name": "r²SCAN without spin–orbit coupling or phonons, as the bare bands' conductivity masses, averaged over each edge's carriers at 300 K", "program": "The DFT code and BoltzTraP2 26.3.1", "known_error": "We have no test on magnets, whose masses depend strongly on the functional."}, "notes": ["A carrier's mass is the harmonic mean over directions.", "The distance to the next band is the least at one k-point, among the states within 0.1 eV of the edge.", "The moments are held in their order, which a real crystal may have lost at 300 K. Another order, even of nearly the same energy, can halve or double a heavy mass.", "Coordinates of k are in the reciprocal axes of the conventional cell.", "The remaining notes are on the crystal's structure and ground state.", "r²SCAN can choose the wrong magnetic order, or give one to a crystal that really has none."], "caution": "Some of these results are doubtful; see the notes after them.", "structure": {"cell": {"a": 8.849, "b": 10.809, "c": 5.374}, "sites": [["Sr", "4c", 0, 0.1075, 0.25], ["Sr", "8g", 0.2093, 0.382, 0.25], ["Ru", "4c", 0, 0.6953, 0.25], ["N", "4c", 0, 0.8755, 0.25], ["N", "8g", 0.1939, 0.628, 0.25]], "relaxed_in": "r²SCAN", "starting_structure": "a calculated one from the Alexandria database"}, "values": {"electron_mass_mₑ": 1.5, "electron_masses_by_direction_mₑ": {"along a": 0.61, "along c": 5.4, "along b": 9.1}, "electron_density_of_states_mass_mₑ": 4.5, "effective_density_of_conduction_states_at_300_K_per_cm3": 2.4e+20, "conduction_bottom_at": "near k = (0.45, 0.04, 0)", "distance_to_the_next_conduction_band_of_its_spin_eV": 0.1, "hole_mass_mₑ": 1.4, "hole_masses_by_direction_mₑ": {"along c": 0.59, "along b": 2.4, "along a": 12}, "hole_density_of_states_mass_mₑ": 2.2, "effective_density_of_valence_states_at_300_K_per_cm3": 8.2e+19, "valence_top_at": "zone-boundary point k = (0, 1, 0)", "distance_to_the_next_valence_band_of_its_spin_eV": 0.2}, "ground_state": {"method": "r²SCAN", "program": "dft", "energy_above_hull_meV_per_atom": 0, "magnetic_order": "antiferromagnetic"}, "notes_on_the_results": {"notes": ["The gap of these bands, 0.15 eV, is well under HSE06's, 0.88, but HSE06 can overstate the gaps of such compounds, so either may be the nearer.", "The real crystal may be a metal, without these band edges.", "The remaining notes are on the crystal's structure and ground state.", "Calculated moments can open a gap as narrow as this crystal's in one that is really a metal, as r²SCAN's do in TaSe₂, though a real gap may also be wider.", "The ground state leaves out spin–orbit coupling, which is strong on Ru, and can change or remove the moments, and with them the order and any gap."]}, "run_times": {"this_property": ["r²SCAN single point with band energies, 6 runs (14 atoms, 180 k-points, spin-polarised): from 24 s (bands at 1 k-point) to 60 s (bands at 320 k-points) on 16 vCPUs (AMD EPYC), summing to 3.9 min.", "BoltzTraP2, band interpolation and Boltzmann transport (14 atoms, 10 bands, 521 irreducible k-points): 4 s on 4 vCPUs (AMD EPYC).", "Together these used 62 vCPU-minutes."]}}